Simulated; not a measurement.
{"formula": "ZnSb", "space_group": "Pbca", "property": "point defect", "of": {"defect": "O on Sb's site"}, "method": {"name": "r²SCAN supercell at one k-point, searched from several starting structures in PBEsol, corrected for its size, and set against HSE06's band edges", "program": "VASP 6.6.1, with our DFT code for the band edges and the permittivity, and pydefect 0.10.1 for the correction", "known_error": "Twenty donors' levels were 0.15 eV from measured ones on average, but the seven deeper than 0.1 eV were 0.4 off and the worst 1.4; formation energies were 0.5 eV off for Schottky and Frenkel pairs, nearly all in halides, and a like calculation of neutral oxygen vacancies was 0.8 eV off."}, "notes": ["Charges from +1 to −3 were calculated, in a supercell of 48 atoms whose images lie 9.9 Å apart. There, at one mean-value k-point, away from Γ, VASP relaxed 22 defect structures with PBEsol, and then, with r²SCAN, the best at each charge that the defect held. A relaxation stops, often at its first step in the second functional, once it is predicted to gain under 4 meV more in the first or 8 meV in the second, and that gain is counted. One that runs out of steps may have up to 50 meV left. The size correction (after Kumagai and Oba) uses a static permittivity of 24 to 30 by axis.", "O₂ is taken as no richer than at 1000 K and 1 bar, and all else is at 0 K.", "Only the nearest neighbours are listed, so longer bonds may be left out."], "caution": "Some of these results are doubtful; see the notes after them.", "structure": {"cell": {"a": 6.218, "b": 7.732, "c": 8.136}, "sites": [["Zn", "8c", 0.0366, 0.1041, 0.1267], ["Sb", "8c", 0.1416, 0.5832, 0.8913]], "relaxed_in": "r²SCAN", "starting_structure": "a measured one from the Crystallography Open Database"}, "values": {"host_band_gap_eV": 0.62, "stable_charges": [0, -1, -2, -3], "transition_levels": [{"charges": "0/-1", "above_valence_band_eV": 0.0, "below_conduction_band_eV": 0.62, "kind": "shallow acceptor"}, {"charges": "-1/-2", "above_valence_band_eV": 0.02, "below_conduction_band_eV": 0.6, "kind": "shallow acceptor"}, {"charges": "-2/-3", "above_valence_band_eV": 0.04, "below_conduction_band_eV": 0.58, "kind": "shallow acceptor"}], "formation_energy_with_fermi_level_at_valence_band_top_eV": {"+1": 2.44, "0": 2.36, "-1": 2.37, "-2": 2.38, "-3": 2.42}, "formation_energy_with_fermi_level_in_mid_gap_eV": 1.49, "growth_for_these_energies": {"favours_the_defect": "most", "chemical_potentials_from_elements_at_0_K_eV": {"O": -3.27, "Sb": -0.15}, "in_equilibrium_with": ["elemental Zn", "solid ZnSb₂ (structure by analogy)", "solid ZnO from the Materials Project"]}}, "ground_state": {"method": "r²SCAN", "program": "our DFT code", "energy_above_hull_meV_per_atom": 1, "magnetic_order": "none"}, "notes_on_the_results": {"notes": ["Aligned by the mean electrostatic potential, HSE06's valence-band top lies 0.13 eV below r²SCAN's, and its conduction-band bottom 0.14 eV above r²SCAN's, whose gap is 0.36 eV with the supercell's settings. These values leave out spin–orbit coupling, which narrows the ground state's gap by 0.02 eV. Unless it is said below, a deep level stays put while those edges move, so its depth changes by that edge's shift.", "The level (0/−1) is shallow: no deeper state of its hole was found by a search that began in PBEsol, and a hydrogen-like model with a calculated band mass of 0.21 free-electron masses binds it by under 0.01 eV. The level (−1/−2) is shallow: no deeper state of its hole was found by a search that began in PBEsol, and a hydrogen-like model with a calculated band mass of 0.21 free-electron masses binds it by roughly 0.016 eV. The level (−2/−3) is shallow: no deeper state of its hole was found by a search that began in PBEsol, and a hydrogen-like model with a calculated band mass of 0.21 free-electron masses binds it by roughly 0.036 eV. No positive state was found to be stable in the gap (though +1 misses by only 0.07 eV).", "At a charge of −3, it has 3 Zn at 1.89 Å, where Sb had 4 Zn at 2.66 to 2.85 Å and 1 Sb at 2.81 Å (of which 1 Zn is now 3.79 Å away and 1 Sb is now 3.49 Å away), and lies 1.3 Å off the site, and one Zn atom has moved 2.8 Å towards the defect's site.", "At a charge of +1 it or the atoms near it can rearrange, but the best such structure that was found misses being stable by 0.07 eV where it comes nearest: it has 2 Zn at 2.01 Å and 1 Sb at 2.06 Å, where Sb had 4 Zn at 2.66 to 2.85 Å and 1 Sb at 2.81 Å (of which 2 Zn are now 3.98 to 4.56 Å away), and lies 0.9 Å off the site, and one Zn atom has moved 1.0 Å away from the defect's site.", "Another form of this crystal is 2 meV per atom lower, so this one may be unstable to a distortion that this supercell can't hold.", "The remaining notes are on the crystal's structure and ground state.", "In r²SCAN, a gap as narrow as this crystal's is often half the real one, or less."]}, "run_times": {"this_property": ["Our DFT code, r²SCAN single point (16 atoms, 24 k-points): 13 s on 4 vCPUs (AMD EPYC).", "Our DFT code, HSE06 single point with band energies (16 atoms, 54 k-points, bands at 8 k-points): 8.9 min on 16 vCPUs (AMD EPYC).", "Our DFT code, r²SCAN single point with band energies (16 atoms, 54 k-points, bands at 4 k-points): 18 s on 4 vCPUs (AMD EPYC).", "Our DFT code, r²SCAN DFPT Γ-point phonons, permittivity and Born charges with their ground state (16 atoms, 96 k-points, 8×8×8 k-mesh for the density and further k-points of its own for the field's response): 6.2 min on 16 vCPUs (AMD EPYC).", "pydefect, finite-size charge corrections, 23 runs: 2 to 3 s each on 4 vCPUs (AMD EPYC), summing to 47 s.", "Its runs, timed or not, include those on the perfect crystal, and any on an element, but not those behind its hull of competing phases."]}}